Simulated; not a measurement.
{"formula": "Pt5CuZn4", "space_group": "P4/mmm", "property": "electric field gradients and quadrupole couplings", "method": {"name": "r²SCAN", "program": "dft", "known_error": "These runs use's own PAW data, which differ from the ground state's."}, "notes": ["The gradients are for atoms at rest. Vzz is the tensor's principal value of largest size. A coupling is the size of eQVzz/h, for the isotope's tabulated quadrupole moment Q (Stone, IAEA, INDC(NDS)-0833, 2021). A site's number counts its element's sites in the structure's order.", "Spin–orbit coupling is left out, which can move the gradients at and beside Pt. In our tests it moved some heavy elements' by next to nothing, and Bi's in Bi₂Se₃ by over half."], "caution": "Some of these results are doubtful; see the notes after them.", "values": {"sites": {"Pt1": {"Vzz_1e21_V_per_m2": 19.4, "asymmetry": 0.0, "Vzz_axis": "along c"}, "Pt2": {"Vzz_1e21_V_per_m2": 18.7, "asymmetry": 0.0, "Vzz_axis": "along c"}, "Pt3": {"Vzz_1e21_V_per_m2": 12.9, "asymmetry": 0.0, "Vzz_axis": "along c"}, "Cu": {"Vzz_1e21_V_per_m2": -0.36, "asymmetry": 0.0, "isotope": "63Cu", "quadrupole_coupling_size_MHz": 1.93, "highest_NQR_line_MHz": 0.965}, "Zn1": {"Vzz_1e21_V_per_m2": -2.32, "asymmetry": 0.0, "isotope": "67Zn", "quadrupole_coupling_size_MHz": 6.85, "highest_NQR_line_MHz": 2.06}, "Zn2": {"Vzz_1e21_V_per_m2": -2.19, "asymmetry": 0.0, "isotope": "67Zn", "quadrupole_coupling_size_MHz": 6.46, "highest_NQR_line_MHz": 1.94}}}, "structure": {"cell": {"a": 2.852, "c": 17.206}, "sites": [["Pt", "1a", 0, 0, 0], ["Pt", "2g", 0, 0, 0.2015], ["Pt", "2g", 0, 0, 0.4015], ["Cu", "1d", 0.5, 0.5, 0.5], ["Zn", "2h", 0.5, 0.5, 0.101], ["Zn", "2h", 0.5, 0.5, 0.3033]], "relaxed_in": "r²SCAN", "starting_structure": "a calculated one from the Alexandria database"}, "ground_state": {"method": "r²SCAN", "program": "dft", "energy_above_hull_meV_per_atom": 8, "magnetic_order": "none"}, "notes_on_the_results": {"notes": ["By Löwdin's projections in the DFT code, Pt1's d orbitals hold 9.32 electrons, and dxy + dx²−y² − (dxz + dyz)/2 − dz² is −0.07, with z along the axis of Vzz; Pt2's d orbitals hold 9.32 electrons, and dxy + dx²−y² − (dxz + dyz)/2 − dz² is −0.07, with z along the axis of Vzz; Pt3's d orbitals hold 9.27 electrons, and dxy + dx²−y² − (dxz + dyz)/2 − dz² is −0.08, with z along the axis of Vzz. These counts move charge from anions to cations, so they compare only between sites with like neighbours, and to about 0.03 electron. A positive imbalance makes Vzz more positive, but uneven p orbitals, which aren't counted, often outweigh it.", "The gradient at Pt1, Pt2 and Pt3 is what is left of large parts that cancel.", "At Cu, Zn1 and Zn2, a coarser mesh of k-points may change the gradient by up to a quarter, or by 0.04 × 10²¹ V/m² where it is small.", "We haven't compared a gradient at Pt1, Pt2 and Pt3 with measurement, so the known error doesn't cover it."]}, "run_times": {"this_property": ["r²SCAN single point with electric field gradients (10 atoms, 2,904 k-points): 64 s on 4 vCPUs (Intel Xeon).", "r²SCAN single point with electric field gradients on a coarser k-mesh as a check (10 atoms, 1,452 k-points): 48 s on 4 vCPUs (Intel Xeon).", "r²SCAN single point (10 atoms, 576 k-points): 35 s on 4 vCPUs (AMD EPYC).", "Together these used 9.8 vCPU-minutes."]}}